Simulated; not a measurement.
{"formula": "Cu6I5Cl", "space_group": "P3m1", "property": "orbital make-up of the electronic states", "method": {"name": "r²SCAN+rVV10, with Löwdin's projections of the states", "program": "our DFT code", "known_error": "In our tests on 61 crystals, our DFT code and VASP agreed within 0.05 eV on a centre and 1 point on a share nine times in ten, but another choice of orbitals often changes a share by 10 to 60% of itself, and typically moves a centre by 0.1 eV, or by 0.3 for an early metal's d and 0.7 for a metal's p."}, "notes": ["Our DFT code projects the states on free atoms' orbitals, made orthogonal by Löwdin's method, and our own script averages over energy, so counts and shares are approximate.", "A shell's centre is the mean energy of the middle 80% of its filled states, over all its element's atoms, and its marks are the means around their 10% and 90% points. Its count includes its share of the bonds, so a formally empty shell has one too.", "Energies are from the valence-band top, and states are counted down to −12 eV, or −17 for I 5p and Cl 3p. A shell may have gaps between its marks, so its centre is a mean and needn't be a level. Weight in a distant band can pull a mark far out, and the centre too.", "The shares of the highest filled and the lowest empty state are means over any states that are degenerate with them. Those within 0.3 eV can differ, since a flatter band nearby can outweigh that state.", "These states are calculated without spin–orbit coupling, which would split I 5p.", "The remaining notes are on the crystal's structure and ground state.", "r²SCAN binds monovalent Cu in halides too weakly against divalent Cu and the metal, by 0.3 to 0.5 eV for each Cu atom in our tests against measurement. So it makes the real CuCl, CuBr and CuI unstable, and halides with less Cu too stable.", "r²SCAN+rVV10 puts Cu's and Ag's filled d levels too high, so such a compound's gap is typically 1 to 2 eV too narrow, and can close.", "With spin–orbit coupling a gap in r²SCAN+rVV10 is usually too narrow, so it needn't be nearer the real one than the gap without."], "caution": "Some of these results are doubtful; see the notes after them.", "values": {"filled_shells": {"Cu 3d": {"electrons_per_atom": 9.9, "centre_eV": -1.8, "lower_mark_eV": -3.4, "upper_mark_eV": -0.8}, "I 5p": {"electrons_per_atom": 5.4, "centre_eV": -3.59, "lower_mark_eV": -5.5, "upper_mark_eV": -0.6}, "Cl 3p": {"electrons_per_atom": 5.6, "centre_eV": -5.01, "lower_mark_eV": -6.0, "upper_mark_eV": -1.9}}, "shares_within_0.3_eV_of_the_valence_band_top_percent": {"I 5p": 51, "Cu 3d": 48, "Cl 3p": 1, "the rest": 1}, "shares_within_0.3_eV_of_the_conduction_band_bottom_percent": {"I 5p": 14, "Cl 3p": 6, "Cu 3d": 3, "the rest": 78}, "shares_of_the_highest_filled_state_percent": {"I 5p": 62, "Cu 3d": 38}, "shares_of_the_lowest_empty_state_percent": {"I 5p": 12, "Cl 3p": 4, "Cu 3d": 3, "the rest": 80}}, "structure": {"cell": {"a": 4.057, "c": 21.023}, "sites": [["Cu", "1a", 0, 0, 0], ["Cu", "1a", 0, 0, 0.3116], ["Cu", "1a", 0, 0, 0.6562], ["Cu", "1b", "1/3", "2/3", 0.0625], ["Cu", "1b", "1/3", "2/3", 0.3778], ["Cu", "1c", "2/3", "1/3", 0.7187], ["I", "1a", 0, 0, 0.1225], ["I", "1a", 0, 0, 0.4348], ["I", "1a", 0, 0, 0.7786], ["I", "1b", "1/3", "2/3", 0.9398], ["I", "1c", "2/3", "1/3", 0.5959], ["Cl", "1b", "1/3", "2/3", 0.269]], "relaxed_in": "r²SCAN+rVV10", "starting_structure": "a calculated one, made by putting other elements into a structure from the Materials Project or the Crystallography Open Database and relaxing it with the learned potential PET-OMat"}, "ground_state": {"method": "r²SCAN+rVV10", "program": "our DFT code", "energy_above_hull_meV_per_atom": 39, "magnetic_order": "none"}, "notes_on_the_results": {"notes": ["The rest of the states lies in shells that aren't named, such as most elements' outer s, or in no orbital, as between the atoms. At the conduction-band bottom it is so large that the named shells are a poor description. Most metals' empty p shells aren't projected on, so their neighbours' counts and shares take in part of that weight."]}, "run_times": {"this_property": ["Our DFT code, r²SCAN+rVV10 single point with density of states (12 atoms, 147 k-points, 768-point k-mesh for the density of states): 76 s on 16 vCPUs (Intel Xeon)."]}}